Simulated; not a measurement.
{"formula": "KSb2O4H2Te2", "space_group": "R-3", "property": "relaxed structure and formation energy", "method": {"name": "r²SCAN", "program": "dft", "known_error": "On oxides and halides in our tests, it missed measured formation enthalpies by 0.07 eV per atom and volumes by 1% on average. Its competing phases and elements may have used any of our builds. Put on one zero, their energies agreed within 0.13 meV per atom in nine of ten, but about one magnetic run in fifty ended in another state."}, "notes": ["The values with spin–orbit coupling rest on a further run, with no atom moved. All the others leave it out.", "The hull is built from a list of measured and predicted phases of these elements, in the same method. Most of those were relaxed by a learned potential and then loosely by DFT, which in a few left the potential's cell as it was.", "A label such as Sb1 counts that element's sites, in the structure's order.", "Our list of phases has no other structure of this formula, so none was compared.", "With spin–orbit coupling a gap in r²SCAN is usually too narrow, so it needn't be nearer the real one than the gap without."], "caution": "Some of these results are doubtful; see the notes after them.", "values": {"formation_energy_eV_per_atom": -1.135, "energy_above_hull_meV_per_atom": 0, "cohesive_energy_eV_per_atom": 3.55, "band_gap_eV": 0.7, "gap_is_direct": true, "least_direct_gap_eV": 0.7, "density_g_per_cm3": 4.75, "volume_Å3_per_atom": 19.17, "magnetic_order": "none", "formation_energy_with_spin_orbit_eV_per_atom": -1.128, "band_gap_with_spin_orbit_eV": 0.57, "least_direct_gap_with_spin_orbit_eV": 0.57, "dimensions_of_bonding": 3, "is_polar": false, "nearest_neighbours_Å": {"O–H": 0.98, "Sb–O": 2.0, "K–O": 2.75, "Te–Te": 2.8}, "neighbours": {"K": "10 O at 2.75 to 3.56 Å [2 more O at 4.13 to 4.19 Å]", "Sb1": "3 O (2 at 2.00 and 1 at 2.04 Å) and 1 Te at 3.54 Å [SbO₃ trigonal pyramid; 2 more Te at 3.76 Å]", "Sb2": "3 O (1 at 2.00, 1 at 2.01 and 1 at 2.02 Å), 2 Te at 3.40 and 3.63 Å and 3 Sb (1 at 3.61, 1 at 3.63 and 1 at 3.69 Å) [1 more Te at 3.85 Å]", "O1": "2 H at 0.98 and 0.99 Å (106° apart) and 4 K at 2.94 to 3.56 Å", "O2": "1 H at 1.67 Å (bonded to another atom), 2 Sb at 2.01 and 2.04 Å (Sb–O–Sb 132°) and 2 K at 2.86 and 3.24 Å", "O3 and O4": "2 Sb at 2.00 to 2.02 Å (129° apart) and 2 K at 2.75 to 2.97 Å", "H1": "1 O at 0.98 Å, facing 1 O at 1.80 Å (O–H···O 164°)", "H2": "1 O at 0.99 Å, facing 1 O at 1.67 Å (O–H···O 178°)", "Te1": "3 Te (2 at 2.89 and 1 at 3.20 Å) and 1 Sb at 3.63 Å", "Te2": "2 Te at 2.80 and 3.20 Å and 2 Sb at 3.40 and 3.54 Å"}, "shortest_distances_of_other_pairs_Å": {"K–Sb": 3.75}, "lowest_mixture_of_other_formulas": [{"formula": "KSbO(OH)4", "space_group": "P-1", "share_of_atoms": 0.5, "formation_energy_eV_per_atom": -1.398, "structure_is_by_analogy": true}, {"formula": "K3Sb7O9Te3", "space_group": "P6_3", "share_of_atoms": 0.333, "formation_energy_eV_per_atom": -1.282, "structure_is_by_analogy": true}, {"formula": "Te", "share_of_atoms": 0.091}, {"formula": "Sb2Te3", "space_group": "R-3m", "share_of_atoms": 0.076, "formation_energy_eV_per_atom": -0.126, "structure_is_from": "the Materials Project"}], "energy_above_that_mixture_meV_per_atom": 0}, "structure": {"cell": {"a": 27.631, "c": 5.741}, "sites": [["K", "18f", 0.0369, 0.1424, 0.2225], ["Sb", "18f", 0.0172, 0.8025, 0.2598], ["Sb", "18f", 0.0952, 0.5604, 0.4248], ["O", "18f", 0.0288, 0.0818, 0.6661], ["O", "18f", 0.0493, 0.1846, 0.7575], ["O", "18f", 0.052, 0.8603, 0.0099], ["O", "18f", 0.0517, 0.86, 0.5104], ["H", "18f", 0.0046, 0.9364, 0.432], ["H", "18f", 0.0356, 0.12, 0.6976], ["Te", "18f", 0.0129, 0.6294, 0.3859], ["Te", "18f", 0.0202, 0.4627, 0.013]], "relaxed_in": "r²SCAN", "before_relaxation": {"source": "a calculated one from the Materials Project", "space_group": "R-3", "cell": {"a": 27.788, "c": 5.831}, "sites": [["K", "18f", 0.0363, 0.1436, 0.227], ["Sb", "18f", 0.0178, 0.8015, 0.2598], ["Sb", "18f", 0.0946, 0.5594, 0.4214], ["O", "18f", 0.0322, 0.0801, 0.7071], ["O", "18f", 0.0486, 0.1837, 0.757], ["O", "18f", 0.0529, 0.8593, 0.0087], ["O", "18f", 0.0525, 0.8601, 0.5079], ["H", "18f", 0.0043, 0.9449, 0.3593], ["H", "18f", 0.0352, 0.1175, 0.7202], ["Te", "18f", 0.0131, 0.6293, 0.3788], ["Te", "18f", 0.0178, 0.4603, 0.0192]]}}, "notes_on_the_results": {"notes": ["DFT reaches this structure both by itself and after a learned potential has taken the relaxation's first steps. No distortion of lower symmetry was looked for, except any that an order of spins or orbitals brings, so the crystal may be unstable against one.", "Its formula gives only the ratio of its atoms. Judged by their distances, some form Te2 groups.", "Through its 3 O and 1 Te, Sb1 shares corners with 4 Sb (Sb–O/Te–Sb 126 to 132°). Through its 3 O and 2 Te, Sb2 shares corners with 4 Sb (Sb–O/Te–Sb 126 to 132°). That count leaves out K.", "The formation energy is relative to bcc K, rhombohedral Sb, O₂ molecules, H₂ molecules and trigonal Te.", "No moments survive from a start with parallel spins.", "The band gap is direct, at the zone-boundary point k = (0, 1, 0.5). Here k is in the reciprocal axes of the conventional cell.", "Its band edges weren't searched for again with spin–orbit coupling, so its gap with that may be too wide.", "At its size, the gap in r²SCAN is typically 20 to 40% too narrow, by our tests, and can be under half the real one."]}, "run_times": {"relaxation_and_ground_state": ["The learned potential PET-MAD, first guess at the structure, which DFT may not use (66 atoms): 33 s on 4 vCPUs (AMD EPYC).", "r²SCAN single point, 3 runs (66 atoms): from 16 s (20 k-points) to 34 s (8 k-points, spin-polarised) on 16 vCPUs (Intel Xeon), summing to 80 s.", "r²SCAN relaxation, 4 runs (66 atoms): from 28 s (8 k-points, 4 steps) to 1.8 min (20 k-points, 14 steps) on 16 vCPUs (Intel Xeon), summing to 4.5 min.", "r²SCAN single point with band energies, 2 runs (66 atoms, 28 k-points): 36 s (bands at 10 k-points) and 73 s (bands at 43 k-points) on 16 vCPUs (Intel Xeon).", "r²SCAN+SOC single point with band energies (66 atoms, 20 k-points, bands at 9 k-points): 1.9 min on 16 vCPUs (Intel Xeon).", "Together these used 2.6 vCPU-hours."]}}